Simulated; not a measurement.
{"formula": "Au7Sn3", "space_group": "C2/m", "property": "Bader charges", "method": {"name": "r²SCAN, with Bader's analysis of the density", "program": "our DFT code", "known_error": "In our tests on over 100 crystals, our DFT code's and VASP's mean charges of an element differed by 0.01 e in the median, and by about 0.3 e at most, in perchlorates, where our DFT code's match a calculation with all the electrons."}, "notes": ["Sites are numbered by element in the order of the structure's list, and are given only where an element's atoms differ by 0.05 e or more.", "A Bader charge is not an oxidation state: in a salt it's usually smaller, and in an alloy it also counts how the atoms share the space.", "Our own script averages the atoms' charges, and gives any maximum of the density on a bond between two like atoms of a non-metal or metalloid to those atoms.", "Electrons between the atoms, as in an electride, count as an atom's unless the density has a maximum there.", "The values leave out spin–orbit coupling."], "structure": {"cell": {"a": 19.816, "b": 3.769, "c": 5.578, "beta": 101.43}, "sites": [["Au", "2a", 0, 0, 0], ["Au", "4i", 0.1844, 0, 0.7028], ["Au", "4i", 0.3938, 0, 0.6749], ["Au", "4i", 0.4133, 0, 0.1816], ["Sn", "2c", 0, 0, 0.5], ["Sn", "4i", 0.2068, 0, 0.21]], "relaxed_in": "r²SCAN", "starting_structure": "a calculated one from the Alexandria database"}, "values": {"mean_charges_e": {"Au": -0.36, "Sn": 0.84}, "charges_of_unlike_sites_e": {"Au1": -0.2, "Au2": -0.53, "Au3": -0.36, "Au4": -0.28}, "mean_basin_volumes_Å3": {"Au": 21.1, "Sn": 18.9}}, "ground_state": {"method": "r²SCAN", "program": "our DFT code", "energy_above_hull_meV_per_atom": 50, "magnetic_order": "none"}, "run_times": {"this_property": ["Our DFT code, r²SCAN single point with Bader charges (10 atoms, 480 k-points): 12 s on 16 vCPUs (AMD EPYC)."]}}